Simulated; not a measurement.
{"formula": "MnN2Br2", "space_group": "C2/m", "property": "Bader charges", "method": {"name": "r²SCAN+rVV10, with Bader's analysis of the density", "program": "our DFT code", "known_error": "In our tests on over 100 crystals, our DFT code's and VASP's mean charges of an element differed by 0.01 e in the median, and by about 0.3 e at most, in perchlorates, where our DFT code's match a calculation with all the electrons."}, "notes": ["A Bader charge is not an oxidation state: in a salt it's usually smaller, and in an alloy it also counts how the atoms share the space.", "Our own script averages the atoms' charges, and gives any maximum of the density on a bond between two like atoms of a non-metal or metalloid to those atoms.", "The remaining notes are on the crystal's structure and ground state.", "Without a U, the gap in r²SCAN+rVV10 of a compound with moments on an open d shell can be several times too narrow.", "r²SCAN+rVV10 can choose the wrong magnetic order, or give one to a crystal that really has none."], "caution": "The crystal's structure or ground state is in some doubt; see the notes after the results.", "structure": {"cell": {"a": 6.638, "b": 3.826, "c": 9.622, "beta": 97.59}, "sites": [["Mn", "2a", 0, 0, 0], ["N", "4i", 0.0554, 0, 0.4627], ["Br", "4i", 0.3631, 0, 0.1588]], "relaxed_in": "r²SCAN+rVV10", "starting_structure": "a calculated one from the Alexandria database"}, "values": {"mean_charges_e": {"Mn": 1.32, "N": -0.01, "Br": -0.65}, "mean_basin_volumes_Å3": {"Mn": 12.0, "N": 19.2, "Br": 34.4}}, "ground_state": {"method": "r²SCAN+rVV10", "program": "our DFT code", "energy_above_hull_meV_per_atom": 7, "magnetic_order": "antiferromagnetic"}, "notes_on_the_results": {"notes": ["The remaining notes are on the crystal's structure and ground state.", "In rougher runs, whose k-points may differ, another magnetic order lies only 0.7 meV per Mn above the one that is given, and has a gap in r²SCAN+rVV10 that is about 0.3 eV narrower.", "In its magnetic order, a distortion shifts atoms by up to 0.01 Å, which is averaged out in the structure that is given."]}, "run_times": {"this_property": ["Our DFT code, r²SCAN+rVV10 single point with Bader charges (20 atoms, 96 k-points, spin-polarised): 31 s on 16 vCPUs (Intel Xeon)."]}}